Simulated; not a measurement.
{"formula": "Y2TiAlN", "space_group": "P4/mmm", "property": "orbital make-up of the electronic states", "method": {"name": "r²SCAN, with Löwdin's projections of the states", "program": "our DFT code", "known_error": "In our tests on 61 crystals, our DFT code and VASP agreed within 0.05 eV on a centre and 1 point on a share nine times in ten, but another choice of orbitals often changes a share by 10 to 60% of itself, and typically moves a centre by 0.1 eV, or by 0.3 for an early metal's d and 0.7 for a metal's p."}, "notes": ["Our DFT code projects the states on free atoms' orbitals, made orthogonal by Löwdin's method, and our own script averages over energy, so counts and shares are approximate.", "A shell's centre is the mean energy of the middle 80% of its filled states, over all its element's atoms, and its marks are the means around their 10% and 90% points. Its count includes its share of the bonds, so a formally empty shell has one too.", "What a shell has below the lowest energy that is counted, as in the 2s bands of N, O and F, is left out, so its count can be short.", "Energies are from the Fermi level, and states are counted down to −12 eV. A shell may have gaps between its marks, so its centre is a mean and needn't be a level. Weight in a distant band can pull a mark far out, and the centre too.", "Densities of states are of both spins, and are converged to about 5%, except beside narrow peaks and in dips. Those at the Fermi level are averaged over about 0.1 eV, so beside a steep edge they take in its tail.", "The rest of the states lies in shells that aren't named, such as most elements' outer s, or in no orbital, as between the atoms. Most metals' empty p shells aren't projected on, so their neighbours' counts and shares take in part of that weight.", "The d shell of Y is wide enough to take in part of the neighbours' states, so its weight in the filled states and at the Fermi level can be too high.", "The remaining notes are on the crystal's structure and ground state.", "r²SCAN can give a metal moments that are too large, or that the real one lacks, and can choose the wrong order."], "structure": {"cell": {"a": 4.874, "c": 4.084}, "sites": [["Y", "2e", 0, 0.5, 0.5], ["Ti", "1a", 0, 0, 0], ["Al", "1c", 0.5, 0.5, 0], ["N", "1b", 0, 0, 0.5]], "relaxed_in": "r²SCAN", "starting_structure": "a calculated one from the Alexandria database"}, "values": {"filled_shells": {"Y 4d": {"electrons_per_atom": 2.0, "centre_eV": -2.18, "lower_mark_eV": -5.0, "upper_mark_eV": -0.4}, "Ti 3d": {"electrons_per_atom": 2.6, "centre_eV": -1.7, "lower_mark_eV": -4.8, "upper_mark_eV": -0.3}, "Al 3p": {"electrons_per_atom": 2.5, "centre_eV": -1.7, "lower_mark_eV": -3.3, "upper_mark_eV": -0.8}, "N 2p": {"electrons_per_atom": 4.2, "centre_eV": -4.21, "lower_mark_eV": -5.4, "upper_mark_eV": -3.1}}, "states_at_the_fermi_level_per_eV_per_atom": 0.36, "mean_states_per_eV_per_atom_in_ranges_from_the_fermi_level": {"−1.5 to 0 eV": 0.6, "−0.3 to 0 eV": 0.39, "0 to 0.3 eV": 0.41, "0 to 1.5 eV": 0.59}, "shares_at_the_fermi_level_percent": {"Y 4d": 55, "Ti 3d": 31, "Al 3p": 7, "N 2p": 1, "the rest": 7}, "states_at_the_fermi_level_per_eV_per_atom_of_its_element": {"Y 4d": 0.5, "Ti 3d": 0.56, "Al 3p": 0.13, "N 2p": 0.015}}, "ground_state": {"method": "r²SCAN", "program": "our DFT code", "energy_above_hull_meV_per_atom": 69, "magnetic_order": "ferromagnetic"}, "notes_on_the_results": {"notes": ["Within 1.5 eV of the Fermi level the density of states, per eV and atom and averaged over about 0.1 eV, is highest (1.13) at the upper end of that range. Within 1.5 eV of the Fermi level it is lowest (0.34) at −0.05 eV."]}, "run_times": {"this_property": ["Our DFT code, r²SCAN single point with density of states (5 atoms, 441 k-points, 3,136-point k-mesh for the density of states, spin-polarised): 16 s on 16 vCPUs (AMD EPYC)."]}}